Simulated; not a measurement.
{"formula": "MgHgSn2As4", "space_group": "I-4", "property": "point defect", "of": {"defect": "La on Hg's site"}, "method": {"name": "r²SCAN+rVV10 supercell at one k-point, searched from several starting structures in PBEsol, corrected for its size, and set against HSE06's band edges", "program": "VASP 6.6.1, with our DFT code for the band edges and the permittivity, and pydefect 0.10.1 for the correction"}, "notes": ["The remaining notes are on the crystal's structure and ground state.", "The ground state's two gaps alone don't show whether spin–orbit coupling has inverted the bands."], "caution": "Some of these results are doubtful; see the notes after them.", "values": {"host_band_gap_eV": 0.46, "stable_charges": [1, 0], "further_charges_may_be_stable": true, "transition_levels": [{"charges": "+1/0", "above_valence_band_eV": 0.45, "below_conduction_band_eV": 0.0, "kind": "shallow donor"}], "formation_energy_with_fermi_level_at_valence_band_top_eV": {"+1": 1.22, "0": 1.67}, "formation_energy_with_fermi_level_in_mid_gap_eV": 1.45, "growth_for_these_energies": {"favours_the_defect": "most", "chemical_potentials_from_elements_at_0_K_eV": {"La": -3.69, "Hg": 0.0}, "in_equilibrium_with": ["the phases into which the crystal would decompose, in its place", "elemental Hg", "solid MgSnAs₂ from the Materials Project", "solid MgAs₄ from the Materials Project", "solid SnAs (structure by analogy)", "solid LaAs₂ from the Materials Project"]}}, "structure": {"cell": {"a": 6.095, "c": 11.921}, "sites": [["Mg", "2a", 0, 0, 0], ["Hg", "2c", 0, 0.5, 0.25], ["Sn", "2b", 0, 0, 0.5], ["Sn", "2d", 0, 0.5, 0.75], ["As", "8g", 0.2467, 0.2518, 0.8766]], "relaxed_in": "r²SCAN+rVV10", "starting_structure": "a calculated one from the Open Quantum Materials Database"}, "ground_state": {"method": "r²SCAN+rVV10", "program": "our DFT code", "energy_above_hull_meV_per_atom": 13, "magnetic_order": "none"}, "notes_on_the_results": {"notes": ["Charges from +1 to −1 were calculated, in a supercell of 48 atoms whose images lie 11.3 Å apart. There, at one mean-value k-point, away from Γ, VASP relaxed 13 defect structures with PBEsol, and then, with r²SCAN+rVV10, the best at each charge that the defect held. A relaxation stops, often at its first step in the second functional, once it is predicted to gain under 4 meV more in the first or 8 meV in the second, and that gain is counted. One that runs out of steps may have up to 50 meV left. The size correction (after Kumagai and Oba) uses a static permittivity of 15.8 to 17.1 by axis, from our DFT code's perturbation theory with r²SCAN. That functional gives this crystal a direct gap of only 0.19 eV, so the permittivity is a rough one, from a coarse k-mesh that avoids the points of high symmetry.", "Aligned by the mean electrostatic potential, HSE06's valence-band top lies 0.15 eV below r²SCAN+rVV10's, and its conduction-band bottom 0.15 eV above r²SCAN+rVV10's, whose gap is 0.16 eV with the supercell's settings. These values leave out spin–orbit coupling, which narrows the ground state's gap by 0.09 eV. Unless it is said below, a deep level stays put while those edges move, so its depth changes by that edge's shift.", "The level (+1/0) is shallow: no deeper state of its electron was found by a search that began in PBEsol, and a hydrogen-like model with a calculated band mass of 0.056 free-electron masses binds it by under 0.01 eV.", "At a charge of +1, it has 4 As at 2.88 to 2.91 Å, where Hg had 4 As at 2.65 Å.", "These energies put the crystal 13 meV per atom above its competing phases of other formulas, which is within the functional's error, so it is taken as level with them, which narrows the chemical potentials' range or fixes them.", "Where La has a partly filled d or f shell, its levels are less sure, since r²SCAN misplaces such a shell. At a charge of −1 the extra electrons spread widely from each of the search's usual starting structures that settled in PBEsol, whose conduction band lies too low. So four distorted starting structures were relaxed again at a k-point where that band lies 0.36 eV higher. The lowest structure that kept those electrons localised gave no such state back at the usual k-point, with its atoms held. A DX centre isn't ruled out.", "With the Fermi level at the valence-band top, the formation energy is 4.11 eV at a charge of −1. By these runs that charge is never stable, and in a larger cell the defect may not keep it.", "With so narrow a gap in r²SCAN the bands are far from parabolic, so the band mass is rough, and so is a shallow level's depth. Only the nearest neighbours are listed, so longer bonds may be left out.", "The remaining notes are on the crystal's structure and ground state.", "In r²SCAN+rVV10, a gap as narrow as this crystal's is often half the real one, or less."], "on_the_method": {"known_error": "Twenty donors' levels were 0.15 eV from measured ones on average, but the seven deeper than 0.1 eV were 0.4 off and the worst 1.4; formation energies were 0.5 eV off for Schottky and Frenkel pairs, nearly all in halides, and a like calculation of neutral oxygen vacancies was 0.8 eV off."}}, "run_times": {"this_property": ["Our DFT code, r²SCAN single point, 2 runs (8 atoms): 10 s (4×4×4 k-mesh) and 21 s (200 k-points) on 4 vCPUs (Intel Xeon Platinum 8259CL).", "Our DFT code, r²SCAN single point with band energies, 3 runs (8 atoms, 5×5×5 k-mesh): from 15 s (bands at 3 k-points) to 30 s (bands at 97 k-points) on 4 vCPUs (Intel Xeon), summing to 62 s.", "Our DFT code, HSE06 single point (8 atoms, 75 k-points): 71 s on 16 vCPUs (AMD EPYC).", "Our DFT code, HSE06 single point with band energies (8 atoms, 75 k-points, bands at 3 k-points): 2.0 min on 16 vCPUs (AMD EPYC).", "Our DFT code, r²SCAN single point with band energies (8 atoms, 75 k-points, bands at 4 k-points): 12 s on 4 vCPUs (AMD EPYC).", "Our DFT code, r²SCAN DFPT permittivity and Born charges with their ground state (8 atoms, 4×4×4 k-mesh): 3.4 min on 16 vCPUs (AMD EPYC).", "Our DFT code, r²SCAN DFPT Γ-point phonons with their ground state (8 atoms, 4×4×4 k-mesh): 11 min on 16 vCPUs (AMD EPYC).", "pydefect, finite-size charge corrections, 16 runs: 2 to 3 s each on 4 vCPUs, summing to 37 s.", "Its runs, timed or not, include those on the perfect crystal, and any on an element, but not those behind its hull of competing phases."]}}